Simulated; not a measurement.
{"formula": "Zr2Rh3Zn", "space_group": "P-3m1", "property": "orbital make-up of the electronic states", "method": {"name": "r²SCAN, with Löwdin's projections of the states", "program": "our DFT code", "known_error": "In our tests on 61 crystals, our DFT code and VASP agreed within 0.05 eV on a centre and 1 point on a share nine times in ten, but another choice of orbitals often changes a share by 10 to 60% of itself, and typically moves a centre by 0.1 eV, or by 0.3 for an early metal's d and 0.7 for a metal's p."}, "notes": ["Our DFT code projects the states on free atoms' orbitals, made orthogonal by Löwdin's method, and our own script averages over energy, so counts and shares are approximate.", "A shell's centre is the mean energy of the middle 80% of its filled states, over all its element's atoms, and its marks are the means around their 10% and 90% points. Its count includes its share of the bonds, so a formally empty shell has one too.", "In our tests against measurement (in arXiv:1505.05245 and arXiv:2007.11150), r²SCAN put the d states of Zn and Cd 1.6 to 3.2 eV too high.", "Energies are from the Fermi level, and states are counted down to −12 eV, or −17 for Zr 4d and Zn 3d. A shell may have gaps between its marks, so its centre is a mean and needn't be a level. Weight in a distant band can pull a mark far out, and the centre too.", "Densities of states are of both spins, and are converged to about 5%, except beside narrow peaks and in dips. Those at the Fermi level are averaged over about 0.1 eV, so beside a steep edge they take in its tail.", "The rest of the states lies in shells that aren't named, such as most elements' outer s, or in no orbital, as between the atoms. Most metals' empty p shells aren't projected on, so their neighbours' counts and shares take in part of that weight."], "structure": {"cell": {"a": 4.51, "c": 11.058}, "sites": [["Zr", "1a", 0, 0, 0], ["Zr", "1b", 0, 0, 0.5], ["Zr", "2d", "1/3", "2/3", 0.1852], ["Rh", "2c", 0, 0, 0.2498], ["Rh", "2d", "1/3", "2/3", 0.4225], ["Rh", "2d", "1/3", "2/3", 0.9201], ["Zn", "2d", "1/3", "2/3", 0.6646]], "relaxed_in": "r²SCAN", "starting_structure": "a calculated one from the Alexandria database"}, "values": {"filled_shells": {"Zr 4d": {"electrons_per_atom": 2.9, "centre_eV": -3.35, "lower_mark_eV": -5.2, "upper_mark_eV": -0.9}, "Rh 4d": {"electrons_per_atom": 8.4, "centre_eV": -3.22, "lower_mark_eV": -4.7, "upper_mark_eV": -1.8}, "Zn 3d": {"electrons_per_atom": 10.0, "centre_eV": -7.43, "lower_mark_eV": -7.5, "upper_mark_eV": -7.1}}, "states_at_the_fermi_level_per_eV_per_atom": 0.68, "mean_states_per_eV_per_atom_in_ranges_from_the_fermi_level": {"−1.5 to 0 eV": 0.36, "−0.3 to 0 eV": 0.45, "0 to 0.3 eV": 0.87, "0 to 1.5 eV": 0.85}, "shares_at_the_fermi_level_percent": {"Rh 4d": 47, "Zr 4d": 31, "the rest": 21}, "states_at_the_fermi_level_per_eV_per_atom_of_its_element": {"Zr 4d": 0.64, "Rh 4d": 0.64, "Zn 3d": 0.006}}, "ground_state": {"method": "r²SCAN", "program": "our DFT code", "energy_above_hull_meV_per_atom": 42, "magnetic_order": "none"}, "notes_on_the_results": {"notes": ["Within 1.5 eV of the Fermi level the density of states, per eV and atom and averaged over about 0.1 eV, is highest (0.96) at +1.25 eV. Within 1.5 eV of the Fermi level it is lowest (0.19) at −0.65 eV."]}, "run_times": {"this_property": ["Our DFT code, r²SCAN single point with density of states (12 atoms, 324 k-points, 1,734-point k-mesh for the density of states): 34 s on 16 vCPUs (Intel Xeon)."]}}